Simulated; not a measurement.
{"formula": "Zr6Au5In", "space_group": "Immm", "property": "a calculation that gave no result", "of": {"calculation": "a calculation of field gradients", "settings": {"element": "Au", "spin_orbit": false}}, "method": {"name": "a calculation of field gradients, for the crystal as relaxed in r²SCAN", "program": "dft"}, "caution": "The crystal's structure or ground state is in some doubt; see the notes after the results.", "structure": {"cell": {"a": 4.404, "b": 8.268, "c": 13.181}, "sites": [["Zr", "4g", 0, 0.2375, 0], ["Zr", "8l", 0, 0.2567, 0.3304], ["Au", "2b", 0, 0.5, 0.5], ["Au", "4i", 0, 0, 0.1723], ["Au", "4j", 0.5, 0, 0.341], ["In", "2c", 0.5, 0.5, 0]], "relaxed_in": "r²SCAN", "starting_structure": "a calculated one from the Alexandria database"}, "ground_state": {"method": "r²SCAN", "program": "dft", "energy_above_hull_meV_per_atom": 65, "magnetic_order": "antiferromagnetic", "kind_of_order_is_decided_in_this_method": false}, "notes_on_the_results": {"notes": ["The electrons settled in another state when they were calculated again.", "The remaining notes are on the crystal's structure and ground state.", "The magnetic order is undecided, since the lowest states are too close to rank with confidence. DFT often gives a metal weak moments that the real one lacks, so this one's may not be real."]}, "run_times": {"this_calculation": ["r²SCAN single point with electric field gradients, 2 runs (24 atoms, 192 k-points, spin-polarised, 800 eV cutoff): 7.2 to 8.9 min each on 16 vCPUs (AMD EPYC)."]}}